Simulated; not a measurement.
{"material": "amorphous Ge₀.₉Al₀.₁O₁.₉₅ on InAs", "family": "amorphous insulators on silicon, germanium and other cubic channels", "design": {"channel": "InAs", "host": "Ge", "guest": "Al", "share": 0.1, "nitrogen": 0}, "what": "one periodic stack of amorphous Ge₀.₉Al₀.₁O₁.₉₅ and InAs(001), with two interfaces", "formula": "Al6In48As40Ge52O125", "method": "A stack is periodic, with two abrupt interfaces on InAs(001), and has no native oxide, interlayer, hydrogen or fixed charge. Both of the channel's faces end in In. The insulator has just enough extra anions to take the electrons of the faces' cut bonds. The insulator was melted and quenched between the faces by the learned potential PET-MAD, with every mass set to 25 u, under restraints that keep the channel whole, its back bonds free of anions, the anions apart and the film unpolarised. Then r²SCAN relaxed it for up to about eight steps at one k-point, with the channel's inner planes held, and lined up the two sides by the potentials at their atoms. The insulator's edges are medians over 6 cells of the glass alone, which PET-MAD quenched and r²SCAN relaxed. They are from PBE0 with 1/ε∞ of exact exchange, in one snapshot of PET-MAD's zero-point and 300 K vibrations. The channel's edges are HSE06's at r²SCAN's lattice, with the valence edge raised as spin–orbit coupling raises r²SCAN's. The code is our DFT code, but for the channel's lattice and spin–orbit shift and the glass's ε∞, which are VASP's.", "check_against_measurements": {"summary": "This method failed its check, against internal photoemission from one group on 12 channels and photoemission from seven groups on silicon. Between channels, a change in the insulator's conduction edge over the channel's valence edge was 0.68 eV off (root mean square), where 0.5 was allowed and predicting no change gives 0.70. A change of insulator was 0.69 eV off for electrons, against 0.64, and 0.87 for holes, against 0.92. Without silica, both were about twice as far off as predicting no change. Against internal photoemission, the conduction edges of insulators other than silica lay 0.5 eV too low on silicon, on average, and 0.5 eV too high on germanium. Barriers for holes were 0.7 eV too high on average, and Al₂O₃'s and HfO₂'s on silicon 0.9 to 2.3 eV too high. Nine of the alloy channels weren't compared, SiGe among them. The channel's gap, which the barrier for electrons subtracts, is unchecked, as are the density, the permittivity and the bonds.", "properties": {}}, "caveats": ["The potential feels no long-range field, and it sets where the ions near the interface end up, and so the interface's dipole. Melting eight pairs again in r²SCAN moved their mean barriers by up to 0.7 eV, and the standard errors leave that out.", "A stack has a gap if r²SCAN gives it over 0.3 eV at its one k-point. The others are averaged in, and the mean is unsound if they are the majority.", "By our own rule, a cell is partly crystallised if its cations' strongest Bragg peak is over half a perfect crystal's. Glassy ones have 0.15 to 0.4 of it, and some lie between.", "The hybrid's gaps of these glasses can miss those of real films by about 2 eV either way. Silica's is 9.9 eV against a measured 8.9 (Afanas'ev and Stesmans, 2000)."], "this_stack": {"electron_barrier_ev": 1.864, "hole_barrier_ev": 4.654, "r2scan_gap_at_one_k_point_ev": 1.147}, "mean_of_all_stacks": {"electron_barrier_ev": 2.31, "hole_barrier_ev": 4.208, "percent_with_a_gap": 80.0}, "partly_crystallised": false, "strongest_bragg_peak_of_the_cations": 0.142, "mean_atom_of_the_channel_faces": {"bonds_to_insulator_anions": 2.688, "bonds_to_insulator_cations": 0.312, "bonds_along_the_face": 0.0, "share_with_under_four_bonds": 0.062}, "largest_force_left_ev_angstrom": 0.425, "quench_ps": 14.7, "structure_from_learned_potential": {"lattice_angstrom": [[12.219, 0.0, 0.0], [0.0, 12.219, 0.0], [0.0, 0.0, 34.982]], "sites_fractional": [["In", 0.0096, 0.9755, 0.4257], ["In", 0.2181, 0.2295, 0.4335], ["In", 0.9895, 0.4994, 0.4484], ["In", 0.2312, 0.7605, 0.4338], ["In", 0.4787, 0.0086, 0.4396], ["In", 0.7368, 0.2586, 0.4313], ["In", 0.4662, 0.5633, 0.4474], ["In", 0.7502, 0.7679, 0.4298], ["As", 0.1107, 0.3806, 0.3966], ["As", 0.3746, 0.139, 0.3923], ["As", 0.127, 0.8671, 0.3789], ["As", 0.3685, 0.6428, 0.3876], ["As", 0.6068, 0.3965, 0.3978], ["As", 0.8752, 0.1259, 0.3945], ["As", 0.6156, 0.8947, 0.3932], ["As", 0.8749, 0.6216, 0.397], ["In", 0.9973, 0.2515, 0.35], ["In", 0.2599, 0.0086, 0.3473], ["In", 0.9894, 0.7367, 0.3468], ["In", 0.2484, 0.4973, 0.3512], ["In", 0.5086, 0.2617, 0.3503], ["In", 0.7528, 0.0071, 0.3492], ["In", 0.5049, 0.7571, 0.3482], ["In", 0.746, 0.4949, 0.3517], ["As", 0.125, 0.125, 0.3056], ["As", 0.375, 0.375, 0.3056], ["As", 0.125, 0.625, 0.3056], ["As", 0.375, 0.875, 0.3056], ["As", 0.625, 0.125, 0.3056], ["As", 0.875, 0.375, 0.3056], ["As", 0.625, 0.625, 0.3056], ["As", 0.875, 0.875, 0.3056], ["In", 0.0, 0.0, 0.262], ["In", 0.25, 0.25, 0.262], ["In", 0.0, 0.5, 0.262], ["In", 0.25, 0.75, 0.262], ["In", 0.5, 0.0, 0.262], ["In", 0.75, 0.25, 0.262], ["In", 0.5, 0.5, 0.262], ["In", 0.75, 0.75, 0.262], ["As", 0.125, 0.375, 0.2183], ["As", 0.375, 0.125, 0.2183], ["As", 0.125, 0.875, 0.2183], ["As", 0.375, 0.625, 0.2183], ["As", 0.625, 0.375, 0.2183], ["As", 0.875, 0.125, 0.2183], ["As", 0.625, 0.875, 0.2183], ["As", 0.875, 0.625, 0.2183], ["In", 0.0, 0.25, 0.1746], ["In", 0.25, 0.0, 0.1746], ["In", 0.0, 0.75, 0.1746], ["In", 0.25, 0.5, 0.1746], ["In", 0.5, 0.25, 0.1746], ["In", 0.75, 0.0, 0.1746], ["In", 0.5, 0.75, 0.1746], ["In", 0.75, 0.5, 0.1746], ["As", 0.125, 0.125, 0.131], ["As", 0.375, 0.375, 0.131], ["As", 0.125, 0.625, 0.131], ["As", 0.375, 0.875, 0.131], ["As", 0.625, 0.125, 0.131], ["As", 0.875, 0.375, 0.131], ["As", 0.625, 0.625, 0.131], ["As", 0.875, 0.875, 0.131], ["In", 0.0078, 0.9957, 0.0881], ["In", 0.2466, 0.2551, 0.0875], ["In", 0.9996, 0.5028, 0.0847], ["In", 0.2466, 0.7561, 0.0883], ["In", 0.5016, 0.9961, 0.0854], ["In", 0.7554, 0.2479, 0.0891], ["In", 0.5073, 0.4947, 0.0885], ["In", 0.7515, 0.7467, 0.0855], ["As", 0.1424, 0.3916, 0.0416], ["As", 0.3828, 0.1387, 0.0454], ["As", 0.1319, 0.8821, 0.0417], ["As", 0.3911, 0.6393, 0.0525], ["As", 0.6525, 0.3876, 0.0471], ["As", 0.8991, 0.1399, 0.0479], ["As", 0.633, 0.8737, 0.0383], ["As", 0.8816, 0.6349, 0.0387], ["In", 0.0104, 0.2708, 0.0004], ["In", 0.2527, 0.0219, 0.0023], ["In", 0.0023, 0.7718, 0.9949], ["In", 0.2748, 0.5376, 0.0026], ["In", 0.5185, 0.2702, 0.0085], ["In", 0.7676, 0.0241, 0.008], ["In", 0.5253, 0.7145, 0.9982], ["In", 0.7723, 0.4975, 0.9934], ["Ge", 0.8527, 0.9483, 0.9349], ["O", 0.0586, 0.5066, 0.9197], ["Ge", 0.0607, 0.7796, 0.772], ["Ge", 0.8275, 0.674, 0.6142], ["O", 0.2808, 0.4869, 0.756], ["O", 0.4937, 0.859, 0.7276], ["Ge", 0.1788, 0.1896, 0.9308], ["O", 0.1584, 0.0247, 0.6761], ["O", 0.1856, 0.0321, 0.5241], ["Al", 0.4293, 0.2759, 0.9177], ["O", 0.044, 0.3963, 0.5912], ["Ge", 0.5295, 0.5364, 0.6894], ["O", 0.409, 0.9505, 0.7932], ["O", 0.6164, 0.1319, 0.5565], ["O", 0.3746, 0.4207, 0.4531], ["O", 0.7054, 0.3592, 0.5138], ["Ge", 0.5235, 0.9564, 0.7624], ["O", 0.5407, 0.5429, 0.5029], ["O", 0.8464, 0.5443, 0.5948], ["O", 0.5347, 0.2485, 0.9494], ["O", 0.8729, 0.8965, 0.4513], ["Ge", 0.8515, 0.3451, 0.5074], ["O", 0.9145, 0.7825, 0.6011], ["Ge", 0.6381, 0.8212, 0.9088], ["O", 0.9143, 0.924, 0.9793], ["Ge", 0.5536, 0.3952, 0.6177], ["O", 0.8592, 0.4951, 0.8114], ["Ge", 0.204, 0.9784, 0.4778], ["O", 0.4256, 0.42, 0.9909], ["O", 0.0535, 0.4844, 0.7645], ["Ge", 0.6857, 0.1875, 0.8493], ["O", 0.2881, 0.2867, 0.9341], ["Ge", 0.656, 0.227, 0.668], ["O", 0.3509, 0.9043, 0.5461], ["Ge", 0.184, 0.4125, 0.9172], ["Ge", 0.6388, 0.8207, 0.8222], ["O", 0.2475, 0.5096, 0.9448], ["O", 0.5674, 0.084, 0.7472], ["Ge", 0.9549, 0.2641, 0.5936], ["O", 0.7652, 0.2203, 0.7009], ["O", 0.5337, 0.8994, 0.587], ["Ge", 0.322, 0.3789, 0.4961], ["Ge", 0.2924, 0.0314, 0.5566], ["O", 0.8686, 0.6749, 0.8725], ["O", 0.5013, 0.8383, 0.9221], ["O", 0.3841, 0.1384, 0.5505], ["O", 0.655, 0.1522, 0.9934], ["Ge", 0.8549, 0.7368, 0.8284], ["O", 0.1164, 0.0472, 0.7432], ["O", 0.1949, 0.6881, 0.8973], ["O", 0.9426, 0.4652, 0.5123], ["Ge", 0.9276, 0.5428, 0.7728], ["O", 0.03, 0.608, 0.561], ["O", 0.6126, 0.5582, 0.9746], ["O", 0.615, 0.6782, 0.4536], ["Ge", 0.4824, 0.5093, 0.9564], ["O", 0.5612, 0.1739, 0.8269], ["O", 0.1626, 0.4133, 0.6576], ["O", 0.6951, 0.7327, 0.7208], ["O", 0.7522, 0.2965, 0.8258], ["O", 0.8359, 0.1377, 0.5786], ["Ge", 0.6287, 0.085, 0.5092], ["Ge", 0.8347, 0.9077, 0.499], ["O", 0.9848, 0.067, 0.8177], ["O", 0.4589, 0.4349, 0.9131], ["O", 0.6129, 0.1494, 0.4657], ["O", 0.885, 0.2019, 0.5027], ["O", 0.9895, 0.8918, 0.7468], ["O", 0.6429, 0.9155, 0.7862], ["O", 0.0193, 0.8499, 0.6752], ["Ge", 0.183, 0.4205, 0.608], ["Ge", 0.3847, 0.4409, 0.8634], ["O", 0.1171, 0.6152, 0.4642], ["Ge", 0.2585, 0.6525, 0.855], ["O", 0.3634, 0.0766, 0.7217], ["O", 0.8856, 0.2601, 0.637], ["O", 0.1655, 0.5946, 0.8219], ["Ge", 0.3831, 0.2711, 0.5691], ["O", 0.2249, 0.5537, 0.6012], ["O", 0.6868, 0.2173, 0.8987], ["O", 0.406, 0.1232, 0.9074], ["Ge", 0.319, 0.0965, 0.8676], ["O", 0.1138, 0.8725, 0.8037], ["O", 0.2557, 0.3132, 0.5881], ["O", 0.0056, 0.7288, 0.9386], ["O", 0.7487, 0.7922, 0.4977], ["O", 0.9047, 0.3778, 0.8822], ["O", 0.5081, 0.7766, 0.8342], ["O", 0.1219, 0.865, 0.4682], ["Ge", 0.4671, 0.1718, 0.7292], ["O", 0.4292, 0.2717, 0.7636], ["O", 0.6443, 0.6776, 0.9052], ["Ge", 0.9197, 0.1044, 0.538], ["Ge", 0.8972, 0.2041, 0.6833], ["Ge", 0.6493, 0.1475, 0.9417], ["O", 0.9484, 0.9671, 0.5247], ["O", 0.6727, 0.5286, 0.6826], ["Ge", 0.3944, 0.8626, 0.8319], ["Ge", 0.638, 0.4751, 0.5319], ["O", 0.6181, 0.8694, 0.6605], ["O", 0.9313, 0.0645, 0.6895], ["Ge", 0.5761, 0.7829, 0.6976], ["O", 0.2561, 0.0469, 0.6048], ["Al", 0.4057, 0.4223, 0.7636], ["O", 0.0943, 0.2052, 0.6356], ["Ge", 0.4474, 0.9783, 0.9248], ["Ge", 0.7662, 0.6221, 0.7004], ["O", 0.2169, 0.7036, 0.538], ["Ge", 0.0324, 0.97, 0.7032], ["O", 0.3841, 0.5848, 0.8588], ["Ge", 0.9476, 0.4906, 0.5638], ["O", 0.4775, 0.2787, 0.6058], ["Ge", 0.1745, 0.5596, 0.7734], ["O", 0.1377, 0.133, 0.9741], ["Ge", 0.0237, 0.842, 0.6251], ["O", 0.8273, 0.5402, 0.935], ["Ge", 0.1333, 0.0674, 0.6274], ["O", 0.4161, 0.6356, 0.9617], ["O", 0.1504, 0.6539, 0.9857], ["O", 0.5918, 0.4731, 0.5786], ["O", 0.6627, 0.1118, 0.6381], ["O", 0.2231, 0.2375, 0.7052], ["Ge", 0.6478, 0.8525, 0.6124], ["O", 0.724, 0.7098, 0.8107], ["O", 0.8575, 0.3678, 0.4566], ["O", 0.0313, 0.9807, 0.6104], ["O", 0.7449, 0.946, 0.5951], ["Ge", 0.6341, 0.68, 0.5034], ["Ge", 0.2215, 0.6107, 0.4993], ["O", 0.7642, 0.0699, 0.8417], ["Al", 0.931, 0.435, 0.9264], ["Ge", 0.8096, 0.4085, 0.8479], ["Al", 0.2273, 0.0995, 0.7152], ["O", 0.3491, 0.9618, 0.9593], ["O", 0.1439, 0.6869, 0.7487], ["O", 0.3742, 0.9561, 0.8718], ["Ge", 0.1517, 0.6604, 0.5791], ["Ge", 0.1172, 0.6386, 0.9362], ["O", 0.6941, 0.7193, 0.6036], ["O", 0.4241, 0.354, 0.5314], ["O", 0.0863, 0.3028, 0.927], ["O", 0.493, 0.6747, 0.6831], ["Ge", 0.887, 0.0029, 0.846], ["O", 0.4234, 0.2967, 0.8683], ["O", 0.5288, 0.2387, 0.6906], ["O", 0.5331, 0.9747, 0.5033], ["O", 0.9981, 0.2874, 0.7041], ["O", 0.7259, 0.5924, 0.528], ["O", 0.6707, 0.3412, 0.6388], ["O", 0.1362, 0.0797, 0.4494], ["O", 0.2359, 0.479, 0.5182], ["O", 0.029, 0.1714, 0.5641], ["O", 0.7891, 0.0739, 0.9476], ["O", 0.3288, 0.1537, 0.8235], ["O", 0.1891, 0.1057, 0.8903], ["Al", 0.4416, 0.2506, 0.8185], ["O", 0.7573, 0.0224, 0.513], ["O", 0.9273, 0.9695, 0.893], ["O", 0.3308, 0.6688, 0.4739], ["Ge", 0.7604, 0.6012, 0.8959], ["O", 0.9018, 0.3763, 0.9719], ["O", 0.2858, 0.7756, 0.8312], ["Ge", 0.1212, 0.2913, 0.6781], ["O", 0.6854, 0.8767, 0.8655], ["O", 0.8522, 0.554, 0.732], ["O", 0.8513, 0.6665, 0.6636], ["O", 0.7489, 0.8475, 0.9389], ["Ge", 0.489, 0.8796, 0.5401], ["O", 0.3315, 0.9341, 0.4597], ["O", 0.9507, 0.688, 0.7909], ["O", 0.8714, 0.3513, 0.5633], ["O", 0.8836, 0.8739, 0.822], ["O", 0.4984, 0.4812, 0.733], ["Al", 0.0533, 0.9903, 0.7846], ["O", 0.1411, 0.7693, 0.6113], ["O", 0.2389, 0.4203, 0.871], ["O", 0.2463, 0.261, 0.4897], ["O", 0.5283, 0.7504, 0.527], ["O", 0.5843, 0.0224, 0.929], ["O", 0.4731, 0.4703, 0.6495], ["Ge", 0.7078, 0.0845, 0.5923], ["O", 0.4244, 0.4065, 0.8138], ["O", 0.7093, 0.495, 0.8677]]}, "structure_after_r2scan": {"lattice_angstrom": [[12.219, 0.0, 0.0], [0.0, 12.219, 0.0], [0.0, 0.0, 34.982]], "sites_fractional": [["In", 0.0053, 0.9587, 0.4299], ["In", 0.2126, 0.2193, 0.4335], ["In", 0.9927, 0.4957, 0.4461], ["In", 0.2357, 0.7576, 0.4379], ["In", 0.4637, 0.0074, 0.4381], ["In", 0.7661, 0.2735, 0.4219], ["In", 0.4645, 0.553, 0.4505], ["In", 0.7378, 0.7579, 0.4313], ["As", 0.1126, 0.3765, 0.3963], ["As", 0.3651, 0.134, 0.3897], ["As", 0.1267, 0.8584, 0.3818], ["As", 0.3695, 0.6381, 0.3907], ["As", 0.6073, 0.3921, 0.3983], ["As", 0.8816, 0.1156, 0.3941], ["As", 0.6085, 0.8907, 0.3947], ["As", 0.8702, 0.619, 0.3976], ["In", 0.9983, 0.2491, 0.3493], ["In", 0.2512, 0.0006, 0.3471], ["In", 0.9868, 0.7352, 0.3474], ["In", 0.2495, 0.4981, 0.3515], ["In", 0.5056, 0.2575, 0.3503], ["In", 0.7474, 0.0015, 0.3498], ["In", 0.5011, 0.7533, 0.3489], ["In", 0.7436, 0.4947, 0.3509], ["As", 0.125, 0.125, 0.3056], ["As", 0.375, 0.375, 0.3056], ["As", 0.125, 0.625, 0.3056], ["As", 0.375, 0.875, 0.3056], ["As", 0.625, 0.125, 0.3056], ["As", 0.875, 0.375, 0.3056], ["As", 0.625, 0.625, 0.3056], ["As", 0.875, 0.875, 0.3056], ["In", 0.0, 0.0, 0.262], ["In", 0.25, 0.25, 0.262], ["In", 0.0, 0.5, 0.262], ["In", 0.25, 0.75, 0.262], ["In", 0.5, 0.0, 0.262], ["In", 0.75, 0.25, 0.262], ["In", 0.5, 0.5, 0.262], ["In", 0.75, 0.75, 0.262], ["As", 0.125, 0.375, 0.2183], ["As", 0.375, 0.125, 0.2183], ["As", 0.125, 0.875, 0.2183], ["As", 0.375, 0.625, 0.2183], ["As", 0.625, 0.375, 0.2183], ["As", 0.875, 0.125, 0.2183], ["As", 0.625, 0.875, 0.2183], ["As", 0.875, 0.625, 0.2183], ["In", 0.0, 0.25, 0.1746], ["In", 0.25, 0.0, 0.1746], ["In", 0.0, 0.75, 0.1746], ["In", 0.25, 0.5, 0.1746], ["In", 0.5, 0.25, 0.1746], ["In", 0.75, 0.0, 0.1746], ["In", 0.5, 0.75, 0.1746], ["In", 0.75, 0.5, 0.1746], ["As", 0.125, 0.125, 0.131], ["As", 0.375, 0.375, 0.131], ["As", 0.125, 0.625, 0.131], ["As", 0.375, 0.875, 0.131], ["As", 0.625, 0.125, 0.131], ["As", 0.875, 0.375, 0.131], ["As", 0.625, 0.625, 0.131], ["As", 0.875, 0.875, 0.131], ["In", 0.0095, 0.9933, 0.0885], ["In", 0.249, 0.2504, 0.0873], ["In", 0.9988, 0.5013, 0.085], ["In", 0.2481, 0.7521, 0.0891], ["In", 0.5049, 0.9933, 0.0857], ["In", 0.7563, 0.2463, 0.0894], ["In", 0.505, 0.4999, 0.0881], ["In", 0.7472, 0.7467, 0.0844], ["As", 0.1382, 0.3828, 0.042], ["As", 0.3808, 0.1293, 0.0449], ["As", 0.1257, 0.8685, 0.0434], ["As", 0.388, 0.6423, 0.049], ["As", 0.6445, 0.3821, 0.0483], ["As", 0.8952, 0.1316, 0.048], ["As", 0.6184, 0.8652, 0.0369], ["As", 0.8707, 0.6212, 0.0393], ["In", 0.0015, 0.2637, 0.002], ["In", 0.2539, 0.9992, 0.0059], ["In", 0.9973, 0.7508, 0.9975], ["In", 0.2731, 0.5214, 0.0036], ["In", 0.5176, 0.2598, 0.009], ["In", 0.7596, 0.011, 0.0118], ["In", 0.46, 0.7569, 0.9884], ["In", 0.7604, 0.4793, 0.9936], ["Ge", 0.848, 0.9226, 0.9395], ["O", 0.0471, 0.4823, 0.9219], ["Ge", 0.051, 0.7395, 0.7747], ["Ge", 0.8225, 0.6481, 0.6184], ["O", 0.2733, 0.4514, 0.7667], ["O", 0.499, 0.8343, 0.7304], ["Ge", 0.1692, 0.1652, 0.9343], ["O", 0.1608, 0.9911, 0.6815], ["O", 0.1838, 0.0156, 0.5282], ["Al", 0.4109, 0.2545, 0.9244], ["O", 0.0377, 0.3662, 0.5991], ["Ge", 0.5308, 0.5061, 0.695], ["O", 0.4059, 0.9205, 0.7958], ["O", 0.6012, 0.1065, 0.5611], ["O", 0.3767, 0.4075, 0.4545], ["O", 0.7085, 0.3437, 0.5141], ["Ge", 0.5223, 0.9295, 0.7665], ["O", 0.5398, 0.52, 0.5047], ["O", 0.8352, 0.5178, 0.5994], ["O", 0.5297, 0.231, 0.949], ["O", 0.8603, 0.8839, 0.452], ["Ge", 0.8535, 0.3331, 0.5084], ["O", 0.909, 0.7588, 0.6072], ["Ge", 0.6387, 0.797, 0.9122], ["O", 0.9129, 0.9037, 0.983], ["Ge", 0.5532, 0.3693, 0.6197], ["O", 0.8291, 0.4647, 0.8109], ["Ge", 0.1987, 0.9723, 0.4805], ["O", 0.4177, 0.4033, 0.9886], ["O", 0.0463, 0.4435, 0.7766], ["Ge", 0.6838, 0.1571, 0.8528], ["O", 0.2708, 0.2717, 0.9395], ["Ge", 0.6555, 0.1977, 0.6709], ["O", 0.341, 0.8733, 0.553], ["Ge", 0.1685, 0.3882, 0.9212], ["Ge", 0.6334, 0.7958, 0.8275], ["O", 0.2319, 0.4926, 0.9462], ["O", 0.5668, 0.0591, 0.7532], ["Ge", 0.9477, 0.2385, 0.5975], ["O", 0.7632, 0.1882, 0.7043], ["O", 0.5133, 0.8548, 0.6], ["Ge", 0.3252, 0.3596, 0.497], ["Ge", 0.2899, 0.0047, 0.5606], ["O", 0.8597, 0.6359, 0.874], ["O", 0.5039, 0.8159, 0.9284], ["O", 0.3822, 0.1114, 0.5535], ["O", 0.6519, 0.1423, 0.9944], ["Ge", 0.846, 0.7049, 0.8317], ["O", 0.12, 0.0046, 0.7489], ["O", 0.1833, 0.6706, 0.9009], ["O", 0.94, 0.4483, 0.5192], ["Ge", 0.9203, 0.5064, 0.7777], ["O", 0.0238, 0.579, 0.573], ["O", 0.6168, 0.5116, 0.9622], ["O", 0.6066, 0.6695, 0.4585], ["Ge", 0.4793, 0.4911, 0.9544], ["O", 0.5549, 0.1429, 0.8339], ["O", 0.1716, 0.3747, 0.6624], ["O", 0.6995, 0.6972, 0.7281], ["O", 0.7432, 0.2667, 0.8278], ["O", 0.8217, 0.1153, 0.5778], ["Ge", 0.5974, 0.0518, 0.5146], ["Ge", 0.8141, 0.902, 0.499], ["O", 0.986, 0.0289, 0.822], ["O", 0.4395, 0.4049, 0.9113], ["O", 0.5425, 0.1155, 0.4756], ["O", 0.8925, 0.1929, 0.5034], ["O", 0.9847, 0.8563, 0.7507], ["O", 0.6405, 0.8868, 0.7902], ["O", 0.0213, 0.8175, 0.6798], ["Ge", 0.1804, 0.3851, 0.6124], ["Ge", 0.3637, 0.4171, 0.8667], ["O", 0.1134, 0.6042, 0.4674], ["Ge", 0.2475, 0.6402, 0.8589], ["O", 0.3663, 0.0482, 0.7255], ["O", 0.8805, 0.2136, 0.6402], ["O", 0.1535, 0.589, 0.8248], ["Ge", 0.3791, 0.2457, 0.5707], ["O", 0.2268, 0.517, 0.605], ["O", 0.6928, 0.1935, 0.9013], ["O", 0.3708, 0.0925, 0.9241], ["Ge", 0.3188, 0.0971, 0.8736], ["O", 0.1071, 0.8268, 0.8073], ["O", 0.2478, 0.2807, 0.5886], ["O", 0.9947, 0.7013, 0.9415], ["O", 0.7399, 0.7796, 0.5018], ["O", 0.8963, 0.3572, 0.8833], ["O", 0.5022, 0.756, 0.8407], ["O", 0.1175, 0.8574, 0.4714], ["Ge", 0.4681, 0.1449, 0.7335], ["O", 0.4294, 0.2437, 0.7684], ["O", 0.6345, 0.6571, 0.9023], ["Ge", 0.9123, 0.0925, 0.5387], ["Ge", 0.8963, 0.17, 0.6876], ["Ge", 0.6442, 0.1288, 0.9436], ["O", 0.93, 0.9563, 0.5242], ["O", 0.6741, 0.487, 0.6941], ["Ge", 0.394, 0.8487, 0.8386], ["Ge", 0.6375, 0.4561, 0.5335], ["O", 0.6391, 0.8393, 0.6675], ["O", 0.9339, 0.0329, 0.6961], ["Ge", 0.5865, 0.7543, 0.7034], ["O", 0.2568, 0.0225, 0.609], ["Al", 0.4015, 0.3918, 0.7706], ["O", 0.0957, 0.1706, 0.6415], ["Ge", 0.4406, 0.9571, 0.929], ["Ge", 0.7684, 0.5876, 0.7059], ["O", 0.2102, 0.674, 0.5429], ["Ge", 0.0338, 0.9355, 0.7084], ["O", 0.365, 0.5589, 0.8576], ["Ge", 0.9399, 0.4631, 0.5703], ["O", 0.4683, 0.2584, 0.6089], ["Ge", 0.1641, 0.5267, 0.78], ["O", 0.1389, 0.0949, 0.9751], ["Ge", 0.0251, 0.8089, 0.6297], ["O", 0.8218, 0.5226, 0.9365], ["Ge", 0.1351, 0.0343, 0.6329], ["O", 0.4108, 0.6158, 0.958], ["O", 0.1468, 0.639, 0.9883], ["O", 0.5929, 0.4456, 0.5807], ["O", 0.6607, 0.082, 0.6412], ["O", 0.2158, 0.2027, 0.7137], ["Ge", 0.6427, 0.8242, 0.618], ["O", 0.7128, 0.6819, 0.8156], ["O", 0.8699, 0.3659, 0.4579], ["O", 0.0354, 0.9473, 0.6148], ["O", 0.7262, 0.9184, 0.5935], ["Ge", 0.6317, 0.666, 0.5082], ["Ge", 0.2193, 0.5913, 0.5015], ["O", 0.7644, 0.0435, 0.8422], ["Al", 0.9187, 0.415, 0.928], ["Ge", 0.795, 0.3802, 0.8506], ["Al", 0.228, 0.064, 0.7213], ["O", 0.3669, 0.9096, 0.9699], ["O", 0.1265, 0.6423, 0.7501], ["O", 0.3841, 0.9475, 0.8775], ["Ge", 0.1526, 0.6261, 0.5845], ["Ge", 0.1091, 0.6142, 0.9396], ["O", 0.6901, 0.6929, 0.6074], ["O", 0.4209, 0.3328, 0.5343], ["O", 0.0716, 0.2766, 0.9336], ["O", 0.5049, 0.6464, 0.6874], ["Ge", 0.8832, 0.9712, 0.8497], ["O", 0.3889, 0.2391, 0.8745], ["O", 0.5296, 0.2104, 0.6947], ["O", 0.5354, 0.9227, 0.5158], ["O", 0.9938, 0.2605, 0.7065], ["O", 0.7241, 0.5744, 0.5307], ["O", 0.6686, 0.3105, 0.6409], ["O", 0.1292, 0.0717, 0.4522], ["O", 0.2339, 0.4572, 0.5179], ["O", 0.0205, 0.1461, 0.5682], ["O", 0.7783, 0.0455, 0.9505], ["O", 0.3282, 0.1119, 0.8245], ["O", 0.1803, 0.1028, 0.8892], ["Al", 0.4349, 0.2136, 0.8227], ["O", 0.7372, 0.0217, 0.5057], ["O", 0.9206, 0.9423, 0.8969], ["O", 0.3279, 0.655, 0.4775], ["Ge", 0.7457, 0.5712, 0.8983], ["O", 0.888, 0.3599, 0.9737], ["O", 0.2808, 0.769, 0.8409], ["Ge", 0.1215, 0.2563, 0.6833], ["O", 0.6797, 0.8597, 0.8695], ["O", 0.8715, 0.5253, 0.7325], ["O", 0.8435, 0.6367, 0.6677], ["O", 0.7475, 0.8175, 0.9428], ["Ge", 0.4794, 0.8398, 0.5514], ["O", 0.3256, 0.9259, 0.462], ["O", 0.9389, 0.6532, 0.7943], ["O", 0.8657, 0.327, 0.5686], ["O", 0.876, 0.8417, 0.826], ["O", 0.4831, 0.4555, 0.7376], ["Al", 0.0527, 0.949, 0.7898], ["O", 0.1416, 0.7335, 0.6175], ["O", 0.2211, 0.3923, 0.874], ["O", 0.252, 0.2407, 0.4894], ["O", 0.526, 0.7119, 0.5385], ["O", 0.5747, 0.008, 0.9285], ["O", 0.4797, 0.4455, 0.6534], ["Ge", 0.6985, 0.0593, 0.594], ["O", 0.42, 0.3679, 0.8219], ["O", 0.6933, 0.4627, 0.8713]]}, "definitions": "The barrier for holes is the channel's valence edge less the insulator's, and that for electrons is the insulator's conduction edge less the channel's. By our own rule, the glass's valence edge passes over one filled level for every 20 anions, which in oxides usually puts it 0.2 to 0.7 eV under the highest, and with nitrogen can put it further. Its conduction edge passes over up to as many empty levels that are spread over fewer than ten atoms.", "run_times": ["r²SCAN and HSE06 on the channel's crystal in our DFT code (8 atoms): 52 s on 16 vCPUs (AMD EPYC).", "melt, quench and vibrations of the glass with PET-MAD, 6 runs (115 atoms): 907 to 3,920 s each on 4 vCPUs (AMD EPYC, Intel Xeon).", "r²SCAN relaxation of the glass in our DFT code, 6 runs (115 atoms): 128 to 476 s each on 16 vCPUs (AMD EPYC, Intel Xeon).", "levels of the glass in our DFT code, once with HSE06 and twice with dielectric-dependent PBE0, 6 runs (115 atoms): 392 to 1,211 s each on 16 vCPUs (AMD EPYC).", "melt and quench of the insulator on the channel with PET-MAD, 10 runs (271 atoms): 634 to 6,049 s each on 16 vCPUs (AMD EPYC, Intel Xeon).", "r²SCAN relaxation of the stack in our DFT code, 10 runs (271 atoms): 343 to 614 s each on 16 vCPUs (AMD EPYC, Intel Xeon)."]}